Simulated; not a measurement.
{"formula": "PbCd2NpO6", "space_group": "R3", "property": "relaxed structure and formation energy", "method": {"name": "r²SCAN+U (U = 1 eV on Np)", "program": "dft", "known_error": "On 18 oxides and halides of Np and Pu in our tests, each left out of the fit of its elements' energies, it missed measured formation enthalpies by 0.04 eV per atom on average, but, partly against estimated enthalpies, it put some halides 0.05 to 0.27 too low."}, "notes": ["A learned potential took the relaxation's first steps, and DFT finished it. No distortion of lower symmetry was looked for, except any that an order of spins or orbitals brings, so the crystal may be unstable against one.", "The values with spin–orbit coupling rest on a further run, with no atom moved and the spins started along c. All the others leave it out. Without spin–orbit coupling, the formation energy of a compound of Pb or Bi is probably too low.", "The hull is built from a list of measured and predicted phases of these elements, in the same method. Most of those were relaxed by a learned potential and then loosely by DFT, which in a few left the potential's cell as it was.", "The energies of the metals with a U, and of O₂, F₂ and Cl₂, each have a shift that is fitted to measured formation enthalpies.", "A label such as Cd1 counts that element's sites, in the structure's order.", "The formation energy is relative to fcc Pb, hcp Cd, Np's fitted energy and O₂'s fitted energy.", "Our list of phases has no other structure of this formula, so none was compared.", "The moments on neptunium are the spins alone, without the orbital moment, which opposes the spin and is usually as large or larger. The real moments on neptunium, and their order, may be quite different, or they may vanish.", "Neptunium has no stable isotope, so this crystal is radioactive.", "Its gap is called direct or indirect in the zone of the magnetic cell, which is twice as large as the crystal's primitive cell and folds its bands.", "The formation energy isn't corrected for spin–orbit coupling.", "In our tests on NpO₂ and PuO₂, the gap in r²SCAN+U was 0.9 to 1.4 eV too narrow (against the measured gaps in McCleskey et al., J. Appl. Phys. 113, 013515, 2013).", "With spin–orbit coupling a gap in r²SCAN+U is usually too narrow, so it needn't be nearer the real one than the gap without.", "r²SCAN+U can choose the wrong magnetic order, or give one to a crystal that really has none."], "caution": "Some of these results are doubtful; see the notes after them.", "values": {"formation_energy_eV_per_atom": -1.947, "energy_above_hull_meV_per_atom": 56, "band_gap_eV": 2.11, "gap_is_direct": false, "least_direct_gap_eV": 2.14, "density_g_per_cm3": 8.41, "volume_Å3_per_atom": 15.11, "magnetic_order": "antiferromagnetic", "kind_of_order_is_decided_in_this_method": true, "net_moment_μB_per_formula_unit": 0.0, "band_gap_with_spin_orbit_eV": 1.83, "dimensions_of_bonding": 3, "is_polar": true, "nearest_neighbours_Å": {"Np–O": 2.08, "Cd–O": 2.23, "Pb–O": 2.39}, "neighbours": {"Pb": "6 O (3 at 2.39 and 3 at 2.63 Å)", "Cd1": "6 O (3 at 2.23 and 3 at 2.48 Å) [CdO₆ octahedron, uneven bonds, angles 75 to 106°]", "Cd2": "6 O (3 at 2.23 and 3 at 2.54 Å) [CdO₆ octahedron, uneven bonds, angles 67 to 107°]", "Np": "6 O (3 at 2.08 and 3 at 2.09 Å) [NpO₆ octahedron, angles 84 to 96°]", "O1": "1 Np at 2.08 Å, 2 Cd at 2.23 and 2.48 Å and 1 Pb at 2.63 Å", "O2": "1 Np at 2.09 Å, 2 Cd at 2.23 and 2.54 Å and 1 Pb at 2.39 Å"}, "shortest_distances_of_other_pairs_Å": {"Cd–Np": 3.29, "Pb–Cd": 3.3}, "lowest_mixture_of_other_formulas": [{"formula": "PbNpO4", "space_group": "Pbcm", "share_of_atoms": 0.6, "formation_energy_eV_per_atom": -2.451, "structure_is_by_analogy": true}, {"formula": "CdO", "space_group": "Fm-3m", "share_of_atoms": 0.4, "formation_energy_eV_per_atom": -1.331, "structure_is_from": "the Materials Project"}], "energy_above_that_mixture_meV_per_atom": 56}, "structure": {"cell": {"a": 5.794, "c": 15.598}, "sites": [["Pb", "3a", 0, 0, 0], ["Cd", "3a", 0, 0, 0.2118], ["Cd", "3a", 0, 0, 0.7261], ["Np", "3a", 0, 0, 0.5154], ["O", "9b", 0.0318, 0.3509, 0.1135], ["O", "9b", 0.0607, 0.678, 0.2667]], "relaxed_in": "r²SCAN+U (U = 1 eV on Np)", "before_relaxation": {"source": "a calculated one from the Alexandria database", "space_group": "R3", "cell": {"a": 5.851, "c": 15.827}, "sites": [["Pb", "3a", 0, 0, 0], ["Cd", "3a", 0, 0, 0.2115], ["Cd", "3a", 0, 0, 0.7252], ["Np", "3a", 0, 0, 0.5141], ["O", "9b", 0.0352, 0.3538, 0.1118], ["O", "9b", 0.0575, 0.673, 0.2643]]}}, "notes_on_the_results": {"notes": ["Through its 6 O, Pb shares a face with 1 Cd, edges with 3 Cd, and corners with 3 Cd and 6 Np. Through its 6 O, Cd1 shares a face with 1 Pb, edges with 3 Np, and corners with 3 Pb and 6 Cd (Cd–O–Cd 121 to 133°). Through its 6 O, Cd2 shares a face with 1 Np, edges with 3 Pb, and corners with 6 Cd (Cd–O–Cd 121 to 133°) and 3 Np. Through its 6 O, Np shares a face with 1 Cd, edges with 3 Cd, and corners with 6 Pb and 3 Cd.", "Occupations of the f shells' natural orbitals, out of 1 for each spin, with U = 1 eV on Np: Np, majority 1.00, 0.38 × 2, 0.37, 0.14 × 2, 0.12 and minority 0.26, 0.25 × 2, 0.13 × 2, 0.12, 0.00. These 5f orbitals are found without spin–orbit coupling, which would mix them, so the real states are combinations of them.", "The electrons with a U may settle in several states, and this is the lowest that a search found in this cell."]}, "run_times": {"relaxation_and_ground_state": ["The learned potential PET-OMat, first guess at the structure, which DFT may not use (10 atoms): 7 s on 4 vCPUs (AMD EPYC).", "r²SCAN+U single point, 8 runs: from 14 s (10 atoms, 50 k-points, light settings) to 67 s (10 atoms, 4×4×4 k-mesh, spin-polarised) on 4 vCPUs (Intel Xeon), summing to 4.3 min.", "r²SCAN+U single point, 6 runs (spin-polarised): from 16 s (10 atoms, 4×4×4 k-mesh) to 3.9 min (20 atoms, 200 k-points) on 16 vCPUs (Intel Xeon), summing to 5.8 min.", "r²SCAN+U search for the lowest filling of the orbitals, 2 runs (spin-polarised, light settings): 29 s (20 atoms, 12 k-points) and 1.7 min (10 atoms, 16 k-points) on 4 vCPUs (Intel Xeon).", "r²SCAN+U relaxation (10 atoms, 4×4×4 k-mesh, spin-polarised, 8 steps): 46 s on 16 vCPUs (Intel Xeon).", "r²SCAN+U single point with band energies, 4 runs (20 atoms, spin-polarised): from 44 s (24 k-points, bands at 12 k-points) to 3.4 min (200 k-points, bands at 17 k-points) on 16 vCPUs, summing to 7.9 min.", "r²SCAN+U+SOC single point with band energies, 2 runs (20 atoms, 24 k-points): 4.2 min (bands at 12 k-points) and 45 min (with a search for the band edges over many further k-points) on 16 vCPUs (Intel Xeon).", "Together these used 18 vCPU-hours."]}}